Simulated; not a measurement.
{"formula": "Na3Mg(CO3)(PO4)", "space_group": "P2_1/m", "property": "lattice thermal conductivity", "of": {"temperature_K": 600}, "method": {"name": "the phonons' Boltzmann equation with three-phonon, four-phonon and isotope scattering, and wave-like tunnelling between branches, on forces from r²SCAN", "program": "The DFT code, phono3py 4.13 and FourPhonon 1.3, with our own scripts for the force constants", "known_error": "In our tests near 300 K, some in PBEsol, crystals that were too anharmonic for this method or had imaginary modes came out at 0.3 to 4 times the measured value."}, "notes": ["The crystal is taken as perfectly ordered, and any mixing of its elements on one kind of site, as in a solid solution, would usually lower the conductivity, and greatly if their masses differ widely.", "An element's sites are numbered in the order in which the structure lists them.", "Wavevectors q are in the reciprocal axes of the conventional cell.", "The remaining notes are on the crystal's structure and ground state.", "The gap in r²SCAN is typically 20 to 30% too narrow, by our tests."], "caution": "Some of these results are doubtful; see the notes after them.", "values": {"conductivity_W_per_m_K": null}, "structure": {"cell": {"a": 5.126, "b": 6.606, "c": 8.805, "beta": 90.31}, "sites": [["Na", "2e", 0.2367, 0.25, 0.0815], ["Na", "4f", 0.2517, 0.505, 0.7349], ["Mg", "2e", 0.7834, 0.25, 0.6467], ["C", "2e", 0.7313, 0.25, 0.936], ["P", "2e", 0.2939, 0.25, 0.415], ["O", "2e", 0.1503, 0.25, 0.5674], ["O", "2e", 0.5268, 0.25, 0.8499], ["O", "2e", 0.5914, 0.25, 0.4467], ["O", "2e", 0.7104, 0.25, 0.0812], ["O", "2e", 0.9576, 0.25, 0.8728], ["O", "4f", 0.2231, 0.0623, 0.3189]], "relaxed_in": "r²SCAN", "starting_structure": "a calculated one from the Materials Project"}, "ground_state": {"method": "r²SCAN", "program": "dft", "energy_above_hull_meV_per_atom": 0, "magnetic_order": "none"}, "notes_on_the_results": {"notes": ["The conductivity isn't settled, since the calculation gives its phonons a mean width of 11.1% of their frequencies, which is too wide for the method, whose limit is 8%. That width may be the method's error, since the crystal has stiff bonds, with phonons up to 1590 cm⁻¹, and where such bonds swing, as in a molecular ion, this method can overstate four-phonon scattering. Without four-phonon scattering, whose calculated rates are unsure once they are so high, the mean width would be 5.0%. The fitted force constants give no imaginary phonon.", "The solution itself came to 1.25 W/(m K), as a mean over directions. That and the figures below may be far off, and count as no values. In our tests, crystals that were too anharmonic mostly came out at 0.4 to 0.9 times their measured conductivities, but CuI at 4 times. The force constants were fitted to the forces in 70 randomly displaced supercells, with Born charges found by perturbation theory with r²SCAN.", "By direction, the solution came to 1.17 W/(m K) along a, 1.34 along b and 1.25 along c.", "The heat capacity is 3.14 MJ/(m³ K). In displacements as large as classical thermal motion's, the cubic forces are 20% of the harmonic ones. The strongest bonds set that figure, which says little of a loosely held atom. Over all the modes, most of which carry little heat, the phonons' widths are on average 11.1% of their frequencies, and would be 5.0% without four-phonon scattering. Four-phonon collisions make 37% of the scattering of those that carry the heat.", "Half of the heat is carried by phonons below 68 cm⁻¹, and nine tenths below 334, in a spectrum that reaches 1590 and whose widest gap runs from 1166 to 1425. Half is carried by free paths of over 3.3 nm, in modes that hold 0.66% of the heat capacity. Half is carried by phonons that are faster than 3.2 km/s, and half by those that live longer than 0.91 ps. These medians follow whichever modes still carry the heat, so more scattering can raise them.", "By frequency, in steps of 200 cm⁻¹ from zero, the shares of the heat are 83, 8, 2, 0, 0 and 4%, with 2% above 1200. By branch, counted from the lowest at each wavevector, the first 6 carry 21, 26, 15, 6, 2 and 2%, and the other 72 together 29%.", "These are the 8 modes with the largest shares of the heat on this mesh of 245 wavevectors, each with its number of equivalent wavevectors, its frequency, speed and lifetime, and their joint share: branch 3 at q = (0, 0, 1/5), ×2, 57 cm⁻¹, 7.2 km/s, 2.2 ps, 4.1%; branch 3 at q = (0, 1/7, 0), ×2, 49 cm⁻¹, 6.5 km/s, 2.4 ps, 3.4%; branch 3 at q = (1/7, 0, 0), ×2, 58 cm⁻¹, 6.0 km/s, 1.9 ps, 3.1%; branch 2 at q = (0, 1/7, 1/5), ×4, 42 cm⁻¹, 3.9 km/s, 3.3 ps, 3.1%; branch 1 at q = (0, 1/7, 0), ×2, 14 cm⁻¹, 2.8 km/s, 10 ps, 2.7%; branch 2 at q = (0, 1/7, 0), ×2, 25 cm⁻¹, 3.4 km/s, 6.3 ps, 2.4%; branch 2 at q = (1/7, 1/7, 0), ×4, 47 cm⁻¹, 3.7 km/s, 2.5 ps, 2.4%; branch 2 at q = (0, 0, 1/5), ×2, 31 cm⁻¹, 4.0 km/s, 3.9 ps, 2.2%. The modes nearest Γ also stand for the longer waves that the mesh misses, so their shares, and those of the lowest frequencies, depend on the mesh. The four-phonon rates are sampled at random, so the lifetime and share of a mode that is scattered mostly that way can be far off.", "It would be 42% higher without four-phonon scattering, the same with one isotope of each element, and the same by relaxation times, which treat every collision as resisting the flow. Tunnelling between modes gives 58% of it, or 0.72 W/(m K), which is left out of the shares of the heat above. Our own correction for the longest sound waves, which phono3py's mesh samples poorly, gives 7% of the conductivity. In grains of 100 nm, whose walls scatter every phonon, it is 1.22 W/(m K), or 98% as much. That includes 0.72 W/(m K) of tunnelling, which was calculated again with the walls' scattering added to the modes' widths. Of the heat in those grains, tunnelling aside, half is carried below 70 cm⁻¹ and nine tenths below 352, and the lowest three branches carry 59%. With tunnelling, the conductivity within such a grain is 1.14 W/(m K) along a, 1.29 along b and 1.22 along c. Tunnelling isn't calculated again for the mean values without four-phonon scattering and with one isotope of each element, but is held at 0.72 W/(m K).", "By the fitted force constants, the lowest optical mode at Γ is 67 cm⁻¹, with 68% of its kinetic energy on Na (52% on Na1 and 16% on Na2) and 28% on O (12% on O4); and the lowest mode of the waves that double the cell, at q = (0, 0, 1/2), is 18 cm⁻¹, moving the atoms mostly along b, with 50% of its kinetic energy on O (15% on O6), 22% on Na (18% on Na2), 15% on P and 13% on Mg. Under 40 cm⁻¹ the fit can be off by tens of cm⁻¹, and can hide a weak instability. A mode can be low because its atoms are heavy, so these shares needn't show which atom is held most loosely.", "At 600 K its phonons are strongly damped. Heat then also shifts their frequencies, which is left out, and can change the value by a third or more. The widths and the four-phonon share may be too high, and the conductivity too low, since the crystal has stiff bonds, with phonons up to 1590 cm⁻¹, and where such bonds swing, as in a molecular ion, this method can overstate four-phonon scattering.", "In its harmonic spectrum, by frozen waves, a mode at Γ or on the zone's boundary is too soft, beside the calculation's noise, to be sure of its frequency or that it's real.", "The remaining notes are on the crystal's structure and ground state.", "Learned potentials relaxed some other structures of this formula and put them higher, and DFT didn't calculate them, so one may still be lower."]}, "run_times": {"this_property": ["Drawing of randomly displaced supercells: 3 s on 4 vCPUs (AMD EPYC).", "r²SCAN single point, 74 runs: from 6 s (104 atoms, 2 k-points) to 23 s (130 atoms, 6 k-points) on 16 vCPUs (AMD EPYC), summing to 14 min.", "r²SCAN DFPT permittivity and Born charges with their ground state (26 atoms, 36 k-points, further k-points of its own for the field's response): 22 s on 16 vCPUs (AMD EPYC).", "phono3py and FourPhonon, phonon Boltzmann transport with three-phonon scattering and randomly sampled four-phonon processes, after a fit of force constants to given forces (26 atoms, 245 three-phonon q-points): 5.8 min on 16 vCPUs (AMD EPYC).", "Together these used 5.4 vCPU-hours."]}}